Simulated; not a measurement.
{"formula": "CaSnGe", "space_group": "P3m1", "property": "electric field gradients and quadrupole couplings", "method": {"name": "r²SCAN", "program": "dft", "known_error": "In our tests on 74 crystals, 83 quadrupole couplings of various elements lay typically 10% from the measured ones, and within 25% four times in five, though small ones can be far off."}, "notes": ["The gradients are for atoms at rest. Vzz is the tensor's principal value of largest size. A coupling is the size of eQVzz/h, for the isotope's tabulated quadrupole moment Q (Stone, IAEA, INDC(NDS)-0833, 2021).", "Spin–orbit coupling is left out, which can move the gradients at and beside Sn. In our tests it moved some heavy elements' by next to nothing, and Bi's in Bi₂Se₃ by over half."], "caution": "Some of these results are doubtful; see the notes after them.", "structure": {"cell": {"a": 4.228, "c": 5.194}, "sites": [["Ca", "1a", 0, 0, 0], ["Sn", "1b", "1/3", "2/3", 0.4352], ["Ge", "1c", "2/3", "1/3", 0.6665]], "relaxed_in": "r²SCAN", "starting_structure": "a calculated one from the Alexandria database"}, "values": {"sites": {"Ca": {"Vzz_1e21_V_per_m2": 1.14, "asymmetry": 0.0, "Vzz_axis": "along c", "isotope": "43Ca", "quadrupole_coupling_size_MHz": 1.12, "highest_NQR_line_MHz": 0.24}, "Sn": {"Vzz_1e21_V_per_m2": -9.69, "asymmetry": 0.0}, "Ge": {"Vzz_1e21_V_per_m2": -2.87, "asymmetry": 0.0, "isotope": "73Ge", "quadrupole_coupling_size_MHz": 13.6, "highest_NQR_line_MHz": 2.26}}}, "ground_state": {"method": "r²SCAN", "program": "dft", "energy_above_hull_meV_per_atom": 41, "magnetic_order": "none"}, "notes_on_the_results": {"notes": ["At Sn and Ge, a coarser mesh of k-points may change the gradient by up to a quarter, or by 0.04 × 10²¹ V/m² where it is small."]}, "run_times": {"this_property": ["r²SCAN single point with electric field gradients (3 atoms, 13,122 k-points): 18 s on 16 vCPUs (AMD EPYC).", "r²SCAN single point with electric field gradients (3 atoms, 5,808 k-points): 36 s on 4 vCPUs (AMD EPYC).", "Together these used 7.2 vCPU-minutes."]}}